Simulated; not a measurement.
{"formula": "In3AlAs4", "space_group": "P-43m", "property": "a dopant's or impurity's charge states, levels and formation energy", "of": {"defect": "La on In's site"}, "series": ["Guests on In's site in In3AlAs4 (P-43m)", "La on In's site in different crystals"], "results": {"r²SCAN+rVV10": {"method": {"name": "r²SCAN+rVV10 supercell at one k-point, searched from several starting structures in PBEsol, corrected for its size, and set against HSE06's band edges, with the energies of the states that are stable or nearly so from a larger supercell of 96 atoms at four k-points", "program": "VASP 6.6.1 for the supercells and the alignment of the band edges, and our DFT code for the host's permittivities, gap in HSE06 and competing phases, with our own scripts for the search, the relaxations and the size correction", "known_error": "As it's run here, against 16 measured levels of s and p elements on a site (12 in Si or Ge), this method was 0.09 eV off on average, or 7% of the gap (34% at worst), where guessing mid-gap is 31% off. That passed our mark. It gave no value for 2 more. The tests of the method as it's run here weren't blind: the calculation, and our rules for which values count, were refined after results on those cases had been seen, though nothing was fitted to them. Formation energies were checked only for 8 interstitial 3d metals in Si, and were 0.43 eV (16%) from measured ones on average, and mostly too low.", "formation_energies": "They are VASP's, all raised by 0.01 eV, which is our DFT code's difference from it on single points at a charge of 0, each with its own elements. That is because VASP's PAW files here are lighter."}, "values": {"host_band_gap_in_HSE06_eV": 1.04, "stable_charges": [0], "transition_levels": [], "formation_energy_with_fermi_level_at_valence_band_top_eV": {"+2": 2.98, "+1": 2.42, "0": 2.12}, "formation_energy_with_fermi_level_in_mid_gap_eV": 2.12, "growth_for_these_energies": {"favours_the_defect": "most", "chemical_potentials_from_elements_at_0_K_eV": {"La": -3.56, "In": -0.63}, "in_equilibrium_with": ["the phases into which the crystal would decompose, in its place", "solid InAs from the Materials Project", "solid LaAs from the Materials Project"]}}, "bader_charges": {"method": "Bader's partition of r²SCAN+rVV10's density in our DFT code, on VASP's structures and spins, in units of e. They are usually much smaller than formal charges.", "by_the_cell's_charge": {"0": {"guest": 1.68, "atom_that_it_replaces": 0.84, "nearest_neighbours": [{"element": "As", "count": 4, "mean_charge": -1.37, "in_the_perfect_crystal": -1.15}]}}}, "second_code": {"method": "Our DFT code repeated the stable states in r²SCAN+rVV10 as single points on VASP's structures and spins, with its own PAW files and its own energies of the elements. It then searched each for a lower electronic state, with the spin free and the atoms held. The structures, the band edges, any change in a larger supercell and any hydrogen-like estimate are taken from the first calculation, so those aren't checked.", "formation_energy_from_the_elements_in_mid_gap": {"VASP_eV": -0.82, "dft_eV": -0.81, "difference_as_percent": 1.0}, "search_by_charge": {"0": "It found no state more than 0.05 eV lower."}}}, "HSE06": {"method": {"name": "HSE06 supercell at one k-point, with the atoms relaxed from where r²SCAN+rVV10 left them after a search in PBEsol, and corrected for its size, with r²SCAN+rVV10's changes of energy in a larger supercell of 96 atoms at four k-points", "program": "Our DFT code, after the semilocal runs in VASP 6.6.1, with our own scripts for the search, the relaxations and the size correction", "known_error": "As it's run here, against 18 measured levels of s and p elements on a site (13 in Si or Ge), this method was 0.08 eV off on average, or 9% of the gap (36% at worst), and mostly too high, where guessing mid-gap is 32% off. That passed our mark. The tests of the method as it's run here weren't blind: the calculation, and our rules for which values count, were refined after results on those cases had been seen, though nothing was fitted to them."}, "values": {"host_band_gap_eV": 1.04, "stable_charges": [0], "transition_levels": []}}, "DD-RSH-CAM": {"method": {"name": "DD-RSH-CAM supercell at one k-point, with the atoms relaxed from where r²SCAN+rVV10 left them after a search in PBEsol, and corrected for its size, with r²SCAN+rVV10's changes of energy in a larger supercell of 96 atoms at four k-points", "program": "Our DFT code, after the semilocal runs in VASP 6.6.1, with our own scripts for the search, the relaxations and the size correction", "known_error": "As it's run here, against 16 measured levels of s and p elements on a site (13 in Si or Ge), this method was 0.10 eV off on average, or 10% of the gap (42% at worst), and mostly too high, where guessing mid-gap is 31% off. That passed our mark. It gave no value for 2 more. The tests of the method as it's run here weren't blind: the calculation, and our rules for which values count, were refined after results on those cases had been seen, though nothing was fitted to them."}, "values": {"host_band_gap_eV": 1.15, "stable_charges": [0], "transition_levels": []}}}, "agreement": "The functionals r²SCAN+rVV10, HSE06 and DD-RSH-CAM agree that this defect stays neutral, with no donor or acceptor level. These results aren't independent: the hybrids start from r²SCAN+rVV10's structures and spins, or from each other's, and try no other charge, and r²SCAN+rVV10 takes HSE06's band edges.", "formation_energy_from_the_elements_in_mid_gap": {"about": "The guest comes from its element at 0 K, and any atom that it replaces returns to its own, so no compound limits their chemical potentials. The Fermi level is in the middle of HSE06's gap, and each method has its own lowest charge there. The elements have r²SCAN's structures and magnetic orders in each method, but for weak moments and moves worth under 0.05 eV, and any change that r²SCAN found in a larger supercell is added in each. Unless it's noted otherwise, the r²SCAN and rev-vdW-DF2 values are VASP's, shifted by our DFT code's difference from it on single points in r²SCAN. The HSE06 value comes from the same code and supercells as its levels, with no dispersion forces. The rev-vdW-DF2 value comes from single points in VASP on r²SCAN's structures and spins, at each charge within 0.5 eV of the lowest in r²SCAN. HSE06's and rev-vdW-DF2's formation energies haven't been checked against measurements. HSE06's value rests on elemental La, and a hybrid is poorly suited to a metal with partly filled d bands.", "r²SCAN+rVV10": {"program": "VASP, shifted towards our DFT code", "charge": 0, "energy_eV": -0.81}, "HSE06": {"program": "our DFT code", "charge": 0, "energy_eV": -0.8, "by_charge_with_fermi_level_at_valence_band_top_eV": {"0": -0.8}}, "rev-vdW-DF2": {"program": "VASP, shifted towards our DFT code", "charge": 0, "energy_eV": -0.52}, "agreement": {"on_the_sign": "they agree", "spread_eV": 0.29, "spread_as_percent_of_the_mean_size": 41}}, "explaining_quantities": {"about": "These are for the first supercell, and the charges that came out stable, except those whose energy is only an estimate. Each functional relaxes from the last one's structure, and stops once it's predicted to gain under 8 meV more (16 in r²SCAN, after its first step), so distances may be a few hundredths of an Å off its own minimum, or still the last one's. One k-point can split bonds that should be equal, by as much as 6% for a soft centre in a narrow gap, and so a splitting of that size doesn't show a real distortion. A guest's move off its site may be false too. Orbitals are Kohn–Sham ones at the supercell's one k-point, which misses the band edges, and count from that functional's own valence-band top with no correction for the cell's charge, so they aren't transition levels. The nearest atoms needn't all be bonded.", "host_band_edges_on_r²SCAN+rVV10's_structure_with_the_mean_potentials_aligned": {"r²SCAN+rVV10": {"valence_band_top_eV": 0.0, "conduction_band_bottom_eV": 0.74}, "HSE06": {"valence_band_top_eV": -0.17, "conduction_band_bottom_eV": 0.87}}, "host_static_permittivity_in_r²SCAN_principal_values": [13.6, 13.6, 13.6], "r²SCAN+rVV10": {"moments_and_shares": "within VASP's atomic spheres", "nearest_atoms_of_the_replaced_atom_Å": {"As": [2.62, 2.62, 2.62, 2.63]}, "by_charge": {"0": {"nearest_atoms_Å": {"As": [2.88, 2.88, 2.88, 2.89]}, "guest_off_its_site_Å": 0.08, "largest_move_of_a_host_atom_Å": 0.31, "the_cell's_moment_μB": 0, "highest_filled_orbital": {"eV": -0.33, "percent_on_the_guest": 9}, "lowest_empty_orbital": {"eV": 2.01, "percent_on_the_guest": 17}}}}, "HSE06": {"moments_and_shares": "Hirshfeld's and Voronoi's, in our DFT code", "nearest_atoms_of_the_replaced_atom_Å": {"As": [2.62, 2.62, 2.62, 2.63]}, "by_charge": {"0": {"nearest_atoms_Å": {"As": [2.85, 2.85, 2.85, 2.86]}, "guest_off_its_site_Å": 0.08, "largest_move_of_a_host_atom_Å": 0.27, "the_cell's_moment_μB": 0, "highest_filled_orbital": {"eV": -0.41, "percent_on_the_guest": 6}, "lowest_empty_orbital": {"eV": 2.38, "percent_on_the_guest": 8}}}}, "DD-RSH-CAM": {"moments_and_shares": "Hirshfeld's and Voronoi's, in our DFT code", "nearest_atoms_of_the_replaced_atom_Å": {"As": [2.62, 2.62, 2.62, 2.63]}, "by_charge": {"0": {"nearest_atoms_Å": {"As": [2.84, 2.84, 2.85, 2.85]}, "guest_off_its_site_Å": 0.08, "largest_move_of_a_host_atom_Å": 0.27, "the_cell's_moment_μB": 0, "highest_filled_orbital": {"eV": -0.4, "percent_on_the_guest": 6}, "lowest_empty_orbital": {"eV": 2.4, "percent_on_the_guest": 9}}}}}, "structure": {"host": {"relaxed_in": "r²SCAN+rVV10", "relaxed_by": "our DFT code", "cell": {"a": 5.973}, "sites": [["In", "3c", 0, 0.5, 0.5], ["Al", "1a", 0, 0, 0], ["As", "4e", 0.2392, 0.2392, 0.2392]], "starting_structure": "an ordered model of a disordered alloy, made by putting other elements into a structure from the Materials Project or the Crystallography Open Database and relaxing it with the learned potential PET-OMat"}, "defect_in_r²SCAN+rVV10": {"supercell_vectors_Å": [[-5.973, -5.973, 5.973], [-5.973, 5.973, 5.973], [-5.973, 0.0, -11.945]], "the_16_nearest_atoms_from_the_guest_by_charge_Å": {"0": [["As", 1.59, 1.67, 1.72], ["As", -1.54, 1.65, -1.79], ["As", -1.51, -1.81, 1.66], ["As", 1.51, -1.78, -1.71], ["In", -3.0, 2.96, -0.06], ["In", -3.0, -0.11, 2.98], ["In", 3.04, 2.96, -0.02], ["Al", 0.03, 2.99, 3.04], ["In", 3.03, -0.08, 3.02], ["In", 3.02, -0.11, -3.04], ["In", -3.0, -0.08, -3.09], ["Al", 0.0, 2.99, -3.1], ["In", -2.99, -3.13, -0.03], ["In", 3.01, -3.12, -0.04], ["Al", -0.01, -3.14, 3.03], ["Al", 0.04, -3.13, -3.09]]}}}, "notes": {"on all the methods": ["Charges from +2 to −4 were calculated, in a supercell of 48 atoms whose images lie 10.3 Å apart. There, at one mean-value k-point, away from Γ, VASP relaxed 51 defect structures with PBEsol, and then, with r²SCAN+rVV10, the best at each charge that the defect held. A relaxation stops, often at its first step in the second functional, once it is predicted to gain under 4 meV more in the first or 8 meV in the second (16 after its first step), and that gain is counted. One that runs out of steps may have up to 50 meV left. The size correction (after Kumagai and Oba) uses a static permittivity of 13.6. Of the structures in PBEsol, 16 began from random distortions, at charges of +1 and 0. Where PBEsol left other forms near the best there, the lowest few were relaxed in r²SCAN+rVV10 too. Last, five in PBEsol began from the best structure of a nearby charge. That stage found no clearly lower state that is counted. Since the first supercell's size can decide between close structures, one more of them, at a charge of 0, was relaxed in r²SCAN+rVV10 in a larger one too. No clearly lower state came of that.", "An electron that might trap itself beside it wasn't sought.", "Only the nearest neighbours are listed, so longer bonds may be left out.", "Every value leaves out spin–orbit coupling, which in r²SCAN+rVV10 narrows the host's gap by 0.10 eV (14%).", "The host was relaxed with its symmetry kept. On a coarser k-mesh that both codes took, VASP's gap with the supercell's PAW files differs from our DFT code's in HSE06 by −0.013 eV (−1.3%), and in DD-RSH-CAM by −0.074 eV (−6.4%). The conduction-band bottom is set by our DFT code's gap, so depths below it from VASP's cells would change by as much against VASP's own.", "DD-RSH-CAM's share of exact exchange comes from the electronic permittivity in r²SCAN, and wasn't made self-consistent. Fitted to the screening in the random-phase approximation on r²SCAN's bands, its inverse range is 1.17 Å⁻¹.", "The search can still miss a lower structure. In 91 settled defects of a random sample, twelve further random starting structures at each charge that they held lowered the least energy at some Fermi level by over 0.1 eV in 11, in r²SCAN's first supercell. The median of those falls was 0.4 eV (17% of the gap), and the largest 1.9 eV. Counting unstable charges too, 27 of 424 states fell by over 0.1 eV. This record's values include no such further random structures.", "To scale any error here, 0.1 eV is 9.6% of this crystal's gap in HSE06. The tests and other runs of ours that the methods' notes cite mostly used earlier builds of the programs."], "on r²SCAN+rVV10": ["Aligned by the mean electrostatic potential, HSE06's valence-band top lies 0.17 eV below r²SCAN+rVV10's, and its conduction-band bottom 0.13 eV above r²SCAN+rVV10's, whose gap is 0.74 eV with the supercell's settings. Unless it is said below, a deep level stays put while those edges move, so its depth changes by that edge's shift.", "With r²SCAN+rVV10, VASP also relaxed the states that are stable or nearly so in a larger supercell, of 96 atoms whose images lie 14.6 Å apart, and corrected them likewise. That changed their energies by −0.03 eV at 0. In that cell they and the perfect crystal were last relaxed with four k-points in place of one, which by itself changed their energies by up to 0.06 eV. The results include those changes, while the structures are the first cell's. Any other charge takes the change of the nearest one that was repeated. Counting from the valence-band top, the first cell alone gave no level in the gap.", "The defect is neutral at every Fermi level, with no level in the gap. No positive state was found to be stable in the gap (though the crossing (+1/0) lies only 0.31 eV inside the valence band).", "At a charge of 0, it has 4 As at 2.88 Å, where In had 4 As at 2.63 Å.", "These energies put the crystal 8 meV per atom above its competing phases of other formulas, which is within the functional's error, so it is taken as level with them, which narrows the chemical potentials' range or fixes them.", "At a charge of −4 at least one starting structure didn't settle, or moved atoms too far out for this cell, and is left out. Where La has a partly filled d or f shell, its levels are less sure, since r²SCAN misplaces such a shell.", "With the Fermi level at the valence-band top, the formation energy is 4.32 eV at a charge of −1, 6.16 eV at −2, 8.63 eV at −3 and 10.92 eV at −4. By these runs those charges are never stable, and in a larger cell the defect may not keep them.", "At a charge of +2 and +1, where it isn't stable, the last carriers may be the band's own, which only so small a cell holds near the defect.", "The chemical potentials rest on energies at 0 K in r²SCAN+rVV10, by our DFT code, of the elements, the host and any competing phases, each relaxed within its symmetry and searched for lower magnetic states in small cells. Those phases were picked from lists of known and predicted crystals by earlier calculations and learned potentials' estimates, so one may have been missed. Unmeasured cells that seem to be only the host with a little of the guest weren't counted.", "The formation energy depends only on the difference between the two chemical potentials, and other pairs may give the same."], "on HSE06": ["Our DFT code then relaxed the perfect cell and seven of the defect's structures in HSE06, on the same lattice but without dispersion forces. The perfect cell's atoms hardly moved. The valence-band top and the gap of 1.04 eV are HSE06's by our DFT code for the crystal's own cell, whose atoms were relaxed likewise, but on a k-mesh and with its symmetry kept. That hardly changed the gap.", "At each structure's end our DFT code searched for a lower electronic state, with the net spin free. The atoms were held in that search, so it can miss a state that is lower only once they have moved. For the states that count it found none more than 0.03 eV lower.", "With r²SCAN+rVV10, VASP also relaxed the states that are stable or nearly so in a larger supercell, of 96 atoms whose images lie 14.6 Å apart, and corrected them likewise. That changed their energies by −0.03 eV at 0. In that cell they and the perfect crystal were last relaxed with four k-points in place of one, which by itself changed their energies by up to 0.06 eV. HSE06 wasn't run in that cell, and its energies at those charges are given the same changes. Any other charge takes the change of the nearest one that was repeated.", "The defect is neutral at every Fermi level, with no level found in the gap. No positive state was found to be stable in the gap (though the crossing (+1/0) lies only 0.24 eV inside the valence band). No negative state was found to be stable in the gap.", "Counting from the valence-band top, the study from r²SCAN+rVV10's energies, in the same gap, has no level in the gap.", "At a charge of 0, it has 4 As at 2.85 Å, where In had 4 As at 2.63 Å.", "At a charge of +2 it can rearrange, but the best such structure that was found misses being stable by 0.77 eV where it comes nearest: it has 4 As at 2.85 to 2.93 Å, where In had 4 As at 2.63 Å, and lies 0.7 Å off the site.", "The defect's own relaxation in HSE06 gained 0.01 eV at +2, 0.01 eV at +1, 0.01 eV at 0, 0.05 eV at −1, 0.02 eV at −2, 0.01 eV at −3 and 0.02 eV at −4.", "At a charge of −4 at least one starting structure didn't settle, or moved atoms too far out for this cell, and is left out. Where La has a partly filled d or f shell, its levels are less sure, since its starting structures and spins come from semilocal functionals, and a hybrid too can misplace such a shell."], "on DD-RSH-CAM": ["Our DFT code then relaxed the perfect cell and seven of the defect's structures in DD-RSH-CAM, on the same lattice but without dispersion forces. The perfect cell's atoms hardly moved. The valence-band top and the gap of 1.15 eV are DD-RSH-CAM's by our DFT code for the crystal's own cell, whose atoms were relaxed likewise, but on a k-mesh and with its symmetry kept. That hardly changed the gap. DD-RSH-CAM's share of exact exchange falls from 100% at short range to 9% at long range, which is the inverse of the crystal's electronic permittivity, and is half way between at 0.4 Å.", "At each structure's end our DFT code searched for a lower electronic state, with the net spin free. The atoms were held in that search, so it can miss a state that is lower only once they have moved. For the states that count it found none more than 0.03 eV lower.", "With r²SCAN+rVV10, VASP also relaxed the states that are stable or nearly so in a larger supercell, of 96 atoms whose images lie 14.6 Å apart, and corrected them likewise. That changed their energies by −0.03 eV at 0. In that cell they and the perfect crystal were last relaxed with four k-points in place of one, which by itself changed their energies by up to 0.06 eV. DD-RSH-CAM wasn't run in that cell, and its energies at those charges are given the same changes. Any other charge takes the change of the nearest one that was repeated.", "The defect is neutral at every Fermi level, with no level found in the gap. No positive state was found to be stable in the gap (though the crossing (+1/0) lies only 0.16 eV inside the valence band). No negative state was found to be stable in the gap.", "Counting from the valence-band top, the study from r²SCAN+rVV10's energies, in HSE06's gap of 1.0 eV, has no level in the gap.", "At a charge of 0, it has 4 As at 2.85 Å, where In had 4 As at 2.63 Å.", "At a charge of +2 it can rearrange, but the best such structure that was found misses being stable by 0.60 eV where it comes nearest: it has 4 As at 2.85 to 2.92 Å, where In had 4 As at 2.63 Å, and lies 0.7 Å off the site.", "The defect's own relaxation in DD-RSH-CAM gained 0.01 eV at +2, 0.01 eV at +1, 0.01 eV at 0, 0.02 eV at −1, 0.01 eV at −2, 0.01 eV at −3 and 0.01 eV at −4.", "At a charge of −4 at least one starting structure didn't settle, or moved atoms too far out for this cell, and is left out. Where La has a partly filled d or f shell, its levels are less sure, since its starting structures and spins come from semilocal functionals, and a hybrid too can misplace such a shell."]}, "run_times": ["HSE06 single point, with a search for lower states, in our DFT code (48 atoms): 138 s on 8 vCPUs (AMD EPYC).", "HSE06 relaxation, with a search for lower states, in our DFT code, 8 runs (48 atoms): 60 to 753 s each on 8 vCPUs (AMD EPYC, Intel Xeon).", "HSE06 band edges of the host in our DFT code (8 atoms): 7 s on 16 vCPUs (AMD EPYC).", "HSE06 relaxation of the host's own cell in our DFT code (8 atoms): 22 s on 8 vCPUs (Intel Xeon).", "HSE06 band edges of the host in our DFT code (8 atoms): 18 s on 8 vCPUs (AMD EPYC).", "DD-RSH-CAM single point, with a search for lower states, in our DFT code (48 atoms): 179 s on 8 vCPUs (AMD EPYC).", "DD-RSH-CAM relaxation, with a search for lower states, in our DFT code, 8 runs (48 atoms): 82 to 742 s each on 8 vCPUs (AMD EPYC, Intel Xeon).", "DD-RSH-CAM band edges of the host in our DFT code (8 atoms): 8 s on 16 vCPUs (AMD EPYC).", "DD-RSH-CAM relaxation of the host's own cell in our DFT code (8 atoms): 57 s on 8 vCPUs (Intel Xeon).", "DD-RSH-CAM band edges of the host in our DFT code (8 atoms): 63 s on 8 vCPUs (Intel Xeon).", "HSE06 single point of a reference in our DFT code, 2 runs (1 to 4 atoms): 15 to 62 s each on 8 vCPUs (AMD EPYC).", "r²SCAN+rVV10 single point, with a search for lower states, in our DFT code, 2 runs (48 atoms): 31 to 108 s each on 8 vCPUs (AMD EPYC, Intel Xeon).", "r²SCAN+rVV10 single point of a reference in our DFT code, 2 runs (1 to 4 atoms): 3 to 5 s each on 8 vCPUs (AMD EPYC)."]}